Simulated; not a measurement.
{"formula": "La8InAl7O24", "space_group": "Pm-3m", "property": "elastic stiffness", "method": {"name": "r²SCAN, from the stresses under strains of about 1% with the atoms relaxed, at 0 K", "program": "dft", "known_error": "In our tests of r²SCAN on semiconductors and insulators without moments, the bulk modulus was typically 6% from the measured one (167 crystals), and the shear modulus 4%, mostly too high (57)."}, "notes": ["The constants are the independent ones, in Voigt's notation.", "The first three moduli are a polycrystal's, as Hill's means of Reuss's and Voigt's bounds, and they give the sound speeds and the Debye temperature. The hydrostatic bulk modulus is a single crystal's, in the limit of zero pressure. The minimum conductivity is Cahill's estimate of what vibrations alone would carry in the same solid fully disordered, at high temperature, and isn't the crystal's.", "An elastically stable crystal can still have unstable vibrations.", "The remaining notes are on the crystal's structure and ground state.", "The gap in r²SCAN is typically 20 to 30% too narrow, by our tests."], "structure": {"cell": {"a": 7.663}, "sites": [["La", "8g", 0.2528, 0.2528, 0.2528], ["In", "1a", 0, 0, 0], ["Al", "1b", 0.5, 0.5, 0.5], ["Al", "3c", 0, 0.5, 0.5], ["Al", "3d", 0.5, 0, 0], ["O", "6e", 0.2667, 0, 0], ["O", "6f", 0.2517, 0.5, 0.5], ["O", "12h", 0.2527, 0.5, 0]], "relaxed_in": "r²SCAN", "starting_structure": "a calculated one from the Materials Project"}, "values": {"bulk_modulus_GPa": 204, "shear_modulus_GPa": 130, "young_modulus_GPa": 321, "poisson_ratio": 0.24, "elastically_stable": true, "elastic_constants_GPa": {"C11": 357, "C12": 128, "C44": 141}, "density_g_per_cm3": 6.64, "hydrostatic_bulk_modulus_GPa": 204, "bulk_modulus_bounds_GPa": [204, 204], "shear_modulus_bounds_GPa": [129, 131], "universal_anisotropy_index": 0.06, "bulk_over_shear_modulus": 1.57, "young_moduli_along_x_y_z_GPa": [289, 289, 289], "linear_compressibilities_along_x_y_z_per_TPa": [1.63, 1.63, 1.63], "longitudinal_sound_speed_km_per_s": 7.54, "transverse_sound_speed_km_per_s": 4.42, "mean_sound_speed_km_per_s": 4.9, "debye_temperature_K": 651, "minimum_lattice_thermal_conductivity_W_per_m_K": 1.8}, "ground_state": {"method": "r²SCAN", "program": "dft", "energy_above_hull_meV_per_atom": 47, "magnetic_order": "none"}, "run_times": {"this_property": ["r²SCAN relaxation in a fixed cell for the elastic constants, 3 runs (40 atoms, 54 k-points): from 12 s (2 steps) to 41 s (4 steps) on 16 vCPUs (AMD EPYC), summing to 91 s."]}}